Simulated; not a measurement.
{"formula": "MnPtCu2", "space_group": "I4/mmm", "property": "magnetic ground state among collinear orders", "method": {"name": "r²SCAN", "program": "dft", "known_error": "On metals of V to Ni other than oxides and halides in our tests, it told rightly whether a magnet has a net moment or is an antiferromagnet in 82 of 96, made strong magnets' net moments 14% too large on average, and gave moments to 13 of 22 that have no magnetic order. Its competing phases and elements may have used any of our builds. Put on one zero, their energies agreed within 0.13 meV per atom in nine of ten, but about one magnetic run in fifty ended in another state."}, "notes": ["The moments are spins alone, and a site's is that within a sphere whose radius is about 0.4 of its atom's shortest bond.", "The values with spin–orbit coupling rest on a further run, with no atom moved and the spins started along c. All the others leave it out.", "Moments that are too large can reverse the polarisation's sign, as they do in iron.", "In our tests r²SCAN made most magnetic metals' net moments too large, a few by over half. A weak moment can be several times too large, and even a large one may not be real."], "caution": "Some of these results are doubtful; see the notes after them.", "values": {"magnetic_order": "ferromagnetic", "kind_of_order_is_decided_in_this_method": true, "net_moment_μB_per_formula_unit": 4.35, "magnetisation_T": 0.96, "site_moments_μB": {"Mn": 3.97, "Pt": 0.19, "Cu": 0.07}, "spin_polarisation_at_fermi_level_percent": -23, "with_spin_orbit": {"sizes_of_spin_moments_μB": {"Mn": 3.96, "Pt": 0.18}, "net_spin_moment_μB_per_formula_unit": 4.31}, "without_it_on_the_same_k_points": {"sizes_of_spin_moments_μB": {"Mn": 3.97, "Pt": 0.19}, "net_spin_moment_μB_per_formula_unit": 4.33}, "list_of_orders": [{"order": "parallel spins", "energy_meV_per_magnetic_atom": 0}, {"order": "spins opposed in 1/4 of the Mn–Mn pairs at 3.74 Å and 1/4 at 4.62 Å", "energy_meV_per_magnetic_atom": 33}, {"order": "spins opposed in half of the Mn–Mn pairs at 3.74 Å and 1/4 at 4.62 Å", "energy_meV_per_magnetic_atom": 39}, {"order": "spins opposed in half of the Mn–Mn pairs at 3.74 Å and half at 4.62 Å", "energy_meV_per_magnetic_atom": 70}, {"order": "spins opposed in all of the Mn–Mn pairs at 3.74 Å and half at 4.62 Å", "energy_meV_per_magnetic_atom": 131}]}, "structure": {"cell": {"a": 3.738, "c": 7.576}, "sites": [["Mn", "2a", 0, 0, 0], ["Pt", "2b", 0, 0, 0.5], ["Cu", "4d", 0, 0.5, 0.25]], "relaxed_in": "r²SCAN", "starting_structure": "a calculated one from the Alexandria database"}, "ground_state": {"method": "r²SCAN", "program": "dft", "energy_above_hull_meV_per_atom": 70}, "notes_on_the_results": {"notes": ["By their coarse meshes of k-points, the list's energies can be several meV off.", "The polarisation is averaged over about 0.1 eV, and is negative since it favours the minority spin.", "This is the lowest state found from seven collinear starts. The list's distances and energies, per Mn, are from rougher runs with fewer k-points, on the structure relaxed from parallel spins. With the two compared states relaxed and with the full k-points, the best other state of short period (spins opposed in half of the pairs at 3.74 Å and half at 4.62 Å) lies 62 meV per Mn higher. An order that turns over less often, as with two layers up and two down, or unevenly, as with one spin in four, lies closer to parallel spins, at +34 meV per Mn with the full k-points, but isn't counted as the best other state. At least one more order whose period is longer than the shortest in its direction lies closer too, and isn't counted either. The list leaves out further states, from +80 up."]}}